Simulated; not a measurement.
{"formula": "Tb2BiO2", "space_group": "I4/mmm", "property": "surface energy and work function", "of": {"face": "(1 0 3)", "termination": "O, with Tb2Bi at 0.73 Å beneath it as cut"}, "method": {"name": "r²SCAN on a slab", "program": "our DFT code", "known_error": "In our r²SCAN tests, work functions were 0.2 eV too low on average and up to 0.7 (37 faces of 16 crystals), and five elements' mean surface energies within 21% of measurement; compounds' are untested."}, "notes": ["The surface stress is rough: in our test on one face of a metal, it went from 0.8 to 1.9 N/m with the mesh and the thickness.", "The cut breaks 11.6 Tb–Bi (3.56 Å), 5.8 Tb–O (2.24 Å) and 5.8 Tb–Tb (3.53 Å) bonds per nm², for the two new faces together.", "The slab is bare and stoichiometric. A learned potential (PET-OMat) chose its cut and starting positions, from which r²SCAN relaxed it. A reconstruction may have been missed, and no other thickness was tried.", "The values leave out spin–orbit coupling.", "The remaining notes are on the crystal's structure and ground state.", "Tb is calculated as trivalent, with its 4f electrons held in the core, so their moment and levels are left out. Its PAW file is pslibrary's, regenerated with an added f projector that was set by agreement with VASP.", "The ground state's values with spin–orbit coupling are our DFT code's without it, plus the changes that VASP finds in r²SCAN, since our DFT code can't add it with our PAW files that hold 4f electrons in the core."], "caution": "Some of these results are doubtful; see the notes after them.", "values": {"surface_energy_J_per_m2": 0.87, "work_function_eV": 3.58, "tensile_surface_stress_averaged_over_directions_N_per_m": 1.8, "outer_atoms_move_out_from_slab_middle_A": {"O": 0.02}}, "structure": {"cell": {"a": 3.879, "c": 13.531}, "sites": [["Tb", "4e", 0, 0, 0.3324], ["Bi", "2a", 0, 0, 0], ["O", "4d", 0, 0.5, 0.25]], "relaxed_in": "r²SCAN", "starting_structure": "a calculated one from the Materials Project", "slab": {"atoms": 25, "thickness_A": 14.7, "surface_cell": {"a": 3.88, "b": 9.13, "gamma": 102.3}}}, "ground_state": {"method": "r²SCAN", "program": "our DFT code", "energy_above_hull_meV_per_atom": 0, "magnetic_order_without_4f_moments": "none"}, "notes_on_the_results": {"notes": ["The final run, on a finer mesh than the relaxation's, leaves forces of up to 0.09 eV/Å, so the moves are rough."]}, "run_times": {"this_property": ["The learned potential PET-OMat, first guess at the structure, which DFT may not use (5 atoms): 7 s on 4 vCPUs (AMD EPYC).", "The learned potential PET-OMat, screening and relaxations of candidate slabs, 3 runs (at most 112 atoms): from 30 s (1 face) to 2.8 min (12 faces) on 16 vCPUs, summing to 3.9 min.", "Our DFT code, r²SCAN relaxation in a fixed cell, 4 runs (cell with vacuum): from 27 s (20 atoms, 50 k-points, 6 steps) to 1.8 min (25 atoms, 40 k-points, 7 steps) on 16 vCPUs (Intel Xeon), summing to 4.3 min.", "Our DFT code, r²SCAN single point, 6 runs: from 34 s (20 atoms, 98 k-points, cell with vacuum) to 89 s (40 atoms, 56 k-points, cell with vacuum) on 16 vCPUs (Intel Xeon), summing to 5.5 min.", "Our DFT code, r²SCAN single point (5 atoms, 1,932 k-points): 2.0 min on 4 vCPUs (Intel Xeon).", "Together these used 3.8 vCPU-hours.", "These runs were for 4 cuts of its faces together."]}}